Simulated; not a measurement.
{"formula": "ErBe13", "space_group": "Fm-3c", "property": "electron–phonon coupling and superconductivity", "method": {"name": "Harmonic phonons and their coupling to the electrons by linear response in r²SCAN, without spin–orbit coupling, and then the isotropic Eliashberg equations, with an assumed μ* of 0.13, the conventional value (arXiv:cond-mat/9604124), which we take at the phonons' root mean square energy", "program": "our DFT code", "known_error": "In our tests on 39 superconductors it gave 0.3 to 5.5 times the measured transition temperature, and typically 1.3 times, on 20 its λ was typically 1.5 times the value inferred from experiment, and a few metals that hardly superconduct, or don't, got transitions of up to 12 K, but no crystal in those tests has 4f moments."}, "notes": ["The mesh of phonons stands for a supercell 14 Å wide. The electrons' smearing of 0.4 eV, with which the phonons were calculated, can hide a weak charge-density wave. For the sums over the Fermi surface, the phonons and their coupling were interpolated onto a much denser mesh.", "The 4f moments of Er, which would break the pairs and could remove any transition, are left out.", "A transition temperature of zero means that none was found down to 0.1 K.", "The remaining notes are on the crystal's structure and ground state.", "Er is calculated as trivalent, with its 4f electrons held in the core, so their moment and levels are left out. Its PAW file is pslibrary's, regenerated with an added f projector that was set by agreement with VASP."], "structure": {"cell": {"a": 10.147}, "sites": [["Er", "8a", 0.25, 0.25, 0.25], ["Be", "8b", 0, 0, 0], ["Be", "96i", 0, 0.1143, 0.1767]], "relaxed_in": "r²SCAN", "starting_structure": "a calculated one from the Materials Project"}, "values": {"electron_phonon_coupling_lambda": 0.32, "lambda_by_the_element_that_moves": {"Er": 0.03, "Be": 0.29}, "three_lowest_branches_share_of_lambda_percent": 5, "most_strongly_coupled_share_of_the_zone_that_gives_half_of_lambda_percent": 47, "superconducting_temperature_without_4f_moments_K": 0.0, "superconducting_temperature_at_other_mu_star_without_4f_moments_K": {"0.10": 0.44, "0.16": 0}, "superconducting_temperature_anisotropic_without_4f_moments_K": 0.0, "sommerfeld_coefficient_with_phonon_enhancement_mJ_per_K2_per_mol_of_formula_units": 7.4, "states_of_both_spins_at_fermi_level_per_eV_per_atom": 0.17, "plasma_energy_eV": 4.2, "root_mean_square_fermi_speed_1e6_m_per_s": 0.61, "coupling_weighted_logarithmic_mean_phonon_energy_meV": 52, "coupling_weighted_root_mean_square_phonon_energy_meV": 61, "lambda_times_mean_square_phonon_energy_meV2": 1200, "phonon_energy_below_which_half_of_lambda_lies_meV": 60, "highest_phonon_energy_meV": 90}, "ground_state": {"method": "r²SCAN", "program": "our DFT code", "energy_above_hull_meV_per_atom": 0, "magnetic_order_without_4f_moments": "none"}, "notes_on_the_results": {"notes": ["With an eighth of the points on the mesh for the Fermi surface, λ comes out within 1%. The full mesh's density of states is within 3% of the converged one. The phonons' own mesh wasn't refined."]}, "run_times": {"this_property": ["Our DFT code, r²SCAN single point, 2 runs (28 atoms): 8 s (7×7×7 k-mesh) and 14 s (4×4×4 k-mesh) on 4 vCPUs.", "Our DFT code, r²SCAN relaxation (28 atoms, 6×6×6 k-mesh, 2 steps): 7 s on 16 vCPUs (Intel Xeon).", "Our DFT code, r²SCAN DFPT electron–phonon coupling with its ground state, Boltzmann resistivity and Eliashberg equations (28 atoms, 4×4×4 k-mesh, 2×2×2 q-mesh, 12×12×12 fine k- and q-mesh): 16 min on 32 vCPUs (Intel Xeon).", "Together these used 8.4 vCPU-hours."]}}